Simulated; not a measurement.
{"formula": "La5Sn2Se2", "space_group": "Cmce", "property": "relaxed structure and formation energy", "method": {"name": "r²SCAN+rVV10", "program": "dft"}, "notes": ["A learned potential took the relaxation's first steps, and DFT finished it. No distortion of lower symmetry was looked for, except any that an order of spins or orbitals brings, so the crystal may be unstable against one.", "The values with spin–orbit coupling rest on a further run, with no atom moved. All the others leave it out.", "The hull is built from a list of measured and predicted phases of these elements, in the same method. Most of those were relaxed by a learned potential and then loosely by DFT, which in a few left the potential's cell as it was.", "The states at the Fermi level are averaged over about 0.1 eV.", "A label such as La1 counts that element's sites, in the structure's order.", "The formation energy is relative to double hcp La, grey Sn and trigonal Se.", "Our list of phases has no other structure of this formula, so none was compared."], "structure": {"cell": {"a": 15.488, "b": 8.278, "c": 8.416}, "sites": [["La", "4a", 0, 0, 0], ["La", "16g", 0.1439, 0.1728, 0.3373], ["Sn", "8f", 0, 0.1278, 0.6292], ["Se", "8d", 0.197, 0, 0]], "relaxed_in": "r²SCAN+rVV10", "before_relaxation": {"source": "a guess, made by putting other elements into a known structure and scaling its cell", "space_group": "Cmce", "cell": {"a": 15.74, "b": 8.259, "c": 8.33}, "sites": [["La", "4a", 0, 0, 0], ["La", "16g", 0.1358, 0.1707, 0.3324], ["Sn", "8f", 0, 0.1292, 0.6291], ["Se", "8d", 0.2014, 0, 0]]}}, "values": {"formation_energy_eV_per_atom": -1.406, "energy_above_hull_meV_per_atom": 104, "cohesive_energy_eV_per_atom": 5.13, "band_gap_eV": 0.0, "states_at_fermi_level_per_eV_per_atom": 0.65, "unenhanced_sommerfeld_coefficient_mJ_per_K2_per_mol_of_atoms": 1.54, "density_g_per_cm3": 6.71, "volume_Å3_per_atom": 29.97, "magnetic_order": "none", "formation_energy_with_spin_orbit_eV_per_atom": -1.408, "band_gap_with_spin_orbit_eV": 0.0, "states_at_fermi_level_with_spin_orbit_per_eV_per_atom": 0.65, "dimensions_of_bonding": 3, "is_polar": false, "nearest_neighbours_Å": {"Sn–Sn": 3.03, "La–Se": 3.05}, "neighbours": {"La1": "2 Se at 3.05 Å, 4 Sn (2 at 3.27 and 2 at 3.29 Å) and 8 La (4 at 3.77 and 4 at 3.88 Å)", "La2": "3 Se (1 at 3.14, 1 at 3.16 and 1 at 3.28 Å), 3 Sn (1 at 3.28, 1 at 3.34 and 1 at 3.35 Å) and 4 La at 3.60 to 3.96 Å", "Sn": "1 Sn at 3.03 Å and 8 La at 3.27 to 3.35 Å", "Se": "7 La at 3.05 to 3.28 Å"}, "lowest_mixture_of_other_formulas": [{"formula": "LaSe", "space_group": "Fm-3m", "share_of_atoms": 0.37, "formation_energy_eV_per_atom": -2.274, "structure_is_from": "the Materials Project"}, {"formula": "La5Sn3Se", "space_group": "P6_3/mcm", "share_of_atoms": 0.333, "formation_energy_eV_per_atom": -1.252, "structure_is_by_analogy": true}, {"formula": "La5Sn3", "space_group": "I4/mcm", "share_of_atoms": 0.296, "formation_energy_eV_per_atom": -0.846, "structure_is_from": "the Materials Project"}], "energy_above_that_mixture_meV_per_atom": 104}, "notes_on_the_results": {"notes": ["Through its 2 Se, La1 shares corners with 12 La (La–Se–La 75 to 141°). Through its 3 Se, La2 shares edges with 2 La, and corners with 14 La (La–Se–La 75 to 151°). That count leaves out Sn.", "No lower state came from starting with parallel or opposed spins."], "on_the_method": {"known_error": "On compounds with a large volume per atom in our tests, it missed measured formation enthalpies by 0.06 eV per atom and volumes by 1.7% on average. Its competing phases and elements may have used any of our builds. Put on one zero, their energies agreed within 0.13 meV per atom in nine of ten, but about one magnetic run in fifty ended in another state."}}, "run_times": {"relaxation_and_ground_state": ["The learned potential PET-MAD, first guess at the structure, which DFT may not use (18 atoms): 15 s on 4 vCPUs (AMD EPYC).", "r²SCAN+rVV10 single point, 12 runs: from 7 s (18 atoms, 72 k-points, light settings) to 37 s (18 atoms, 72 k-points, spin-polarised, light settings) on 16 vCPUs, summing to 4.1 min.", "r²SCAN+rVV10 relaxation (18 atoms, 90 k-points, 6 steps): 39 s on 16 vCPUs (Intel Xeon).", "r²SCAN+rVV10 single point with band energies (18 atoms, 90 k-points, bands at 100 k-points): 39 s on 16 vCPUs (AMD EPYC).", "r²SCAN+rVV10 single point with density of states (18 atoms, 36 k-points, 288-point k-mesh for the density of states): 20 s on 16 vCPUs (AMD EPYC).", "r²SCAN+rVV10+SOC single point with density of states (18 atoms, 36 k-points, 288-point k-mesh for the density of states): 92 s on 16 vCPUs (Intel Xeon).", "Together these used 2.0 vCPU-hours."]}}